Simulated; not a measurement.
{"formula": "Ba2ZnO3", "space_group": "C2/c", "property": "dielectric response", "method": {"name": "r²SCAN perturbation theory, at 0 K", "program": "dft", "known_error": "In our tests against measurements, in r²SCAN, electronic permittivities of main-group and closed-shell compounds were typically 4% too high (65 crystals), and static ones under 20 were 4% off (85, mostly measured at room temperature)."}, "notes": ["The indices and the reflectance, at normal incidence, hold well below the gap and above the vibrations, and the polarisability is by Clausius and Mossotti's relation. A single permittivity is a mean over directions, and the single index and the reflectance follow from the mean electronic permittivity. The principal indices are listed lowest first, and the birefringence is their spread.", "Tensors have x along a and y in the plane of a and b, and a Born tensor is that of the atom at its site's listed position, with a row for each direction of the field. An element's sites are numbered in the structure's order.", "The listed frequencies are harmonic, at Γ and transverse, with each degenerate set given once. Stability away from Γ wasn't calculated.", "The remaining notes are on the crystal's structure and ground state.", "The gap in r²SCAN is typically 20 to 30% too narrow, by our tests."], "structure": {"cell": {"a": 5.85, "b": 11.374, "c": 12.583, "beta": 93.3}, "sites": [["Ba", "8f", 0.2336, 0.2051, 0.3474], ["Ba", "8f", 0.2409, 0.1037, 0.925], ["Zn", "8f", 0.2294, 0.4983, 0.8362], ["O", "4e", 0, 0.0031, 0.25], ["O", "4e", 0, 0.4063, 0.25], ["O", "8f", 0.1817, 0.3297, 0.8669], ["O", "8f", 0.2271, 0.0985, 0.5352]], "relaxed_in": "r²SCAN", "starting_structure": "a measured one from the Crystallography Open Database"}, "values": {"static_permittivity": 18.7, "electronic_permittivity": 4.02, "ionic_permittivity": 14.7, "refractive_index": 2.0, "principal_refractive_indices": [1.977, 2.015, 2.022], "birefringence": 0.046, "reflectance_below_the_gap": 0.112, "electronic_polarisability_Å3_per_formula_unit": 12.5, "static_permittivity_tensor": [[21.6, 0, 0.9], [0, 16.9, 0], [0.9, 0, 17.7]], "electronic_permittivity_tensor": [[3.91, 0, 0], [0, 4.09, 0], [0, 0, 4.06]], "born_charges_e": [{"site": "Ba1", "mean": 2.72, "tensor": [[2.57, -0.05, 0.09], [-0.08, 2.73, 0.09], [0.09, 0.08, 2.85]]}, {"site": "Ba2", "mean": 2.69, "tensor": [[2.53, 0.07, -0.07], [0.04, 2.66, -0.13], [-0.07, -0.15, 2.89]]}, {"site": "Zn", "mean": 1.85, "tensor": [[1.78, -0.13, -0.05], [-0.07, 1.92, 0.04], [-0.03, -0.03, 1.86]]}, {"site": "O1", "mean": -2.35, "tensor": [[-2.65, 0, 0.29], [0, -1.97, 0], [0.18, 0, -2.42]]}, {"site": "O2", "mean": -2.35, "tensor": [[-2.41, 0, -0.23], [0, -2.17, 0], [-0.19, 0, -2.48]]}, {"site": "O3", "mean": -2.44, "tensor": [[-2.28, -0.17, 0.02], [-0.11, -2.64, 0.06], [0, 0.11, -2.41]]}, {"site": "O4", "mean": -2.47, "tensor": [[-2.06, 0.02, -0.01], [0.03, -2.6, 0.03], [0.02, 0.04, -2.74]]}], "infrared_active_frequencies_cm-1": [57, 65, 90, 92, 98, 110, 112, 119, 120, 122, 136, 145, 160, 165, 170, 185, 199, 206, 216, 222, 250, 251, 254, 271, 329, 331, 345, 402, 432, 449, 483, 507, 602], "permittivity_that_each_adds": [0.04, 0.0, 0.3, 0.05, 0.13, 0.26, 3.15, 0.0, 0.07, 0.11, 2.25, 1.58, 0.01, 0.22, 0.4, 0.04, 0.01, 1.02, 1.23, 0.08, 0.12, 1.74, 0.52, 0.14, 0.01, 0.01, 0.7, 0.24, 0.08, 0.12, 0.07, 0.0, 0.02], "other_optical_frequencies_cm-1": [54, 71, 82, 84, 86, 87, 101, 107, 109, 119, 121, 126, 130, 141, 153, 163, 165, 173, 174, 196, 204, 222, 236, 257, 258, 270, 299, 328, 340, 374, 409, 418, 457, 475, 477, 607], "highest_polar_longitudinal_frequency_cm-1": 613}, "ground_state": {"method": "r²SCAN", "program": "dft", "energy_above_hull_meV_per_atom": 0, "magnetic_order": "none"}, "notes_on_the_results": {"notes": ["Of the 14.7 that the ions add to the mean permittivity, 3.15 comes from the vibration at 112 cm⁻¹ (kinetic energy 42% Zn, 29% O and 29% Ba), 2.25 from that at 136 cm⁻¹ (39% O, 31% Ba and 29% Zn) and 1.74 from that at 251 cm⁻¹ (83% O and 16% Zn). The lowest vibration that adds 0.1 or more is at 90 cm⁻¹ (86% Ba), and adds 0.30. The polar vibrations' mean frequency, weighted by what each adds and taken over inverse squares, is 149 cm⁻¹.", "The lowest optical vibration's kinetic energy is 74% Ba and 18% Zn, and the highest one's 96% O.", "The structure's symmetry forbids piezoelectricity."]}, "run_times": {"this_property": ["r²SCAN DFPT Γ-point phonons, permittivity and Born charges with their ground state (24 atoms, 24 k-points, 96-point k-mesh for the field's response in a reduced basis): 21 min on 16 vCPUs (Intel Xeon)."]}}